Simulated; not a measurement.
{"formula": "La5AgTe8", "space_group": "I-4", "property": "orbital make-up of the electronic states", "method": {"name": "r²SCAN+rVV10, with Löwdin's projections of the states", "program": "our DFT code", "known_error": "In our tests on 61 crystals, our DFT code and VASP agreed within 0.05 eV on a centre and 1 point on a share nine times in ten, but another choice of orbitals often changes a share by 10 to 60% of itself, and typically moves a centre by 0.1 eV, or by 0.3 for an early metal's d and 0.7 for a metal's p."}, "notes": ["Our DFT code projects the states on free atoms' orbitals, made orthogonal by Löwdin's method, and our own script averages over energy, so counts and shares are approximate.", "A shell's centre is the mean energy of the middle 80% of its filled states, over all its element's atoms, and its marks are the means around their 10% and 90% points. Its count includes its share of the bonds, so a formally empty shell has one too.", "Energies are from the valence-band top, and states are counted down to −12 eV, or −17 for La 5d, Te 5s and Te 5p. A shell may have gaps between its marks, so its centre is a mean and needn't be a level. Weight in a distant band can pull a mark far out, and the centre too.", "The shares of the highest filled and the lowest empty state are means over any states that are degenerate with them. Those within 0.3 eV can differ, since a flatter band nearby can outweigh that state.", "The rest of the states lies in shells that aren't named, such as most elements' outer s, or in no orbital, as between the atoms. Most metals' empty p shells aren't projected on, so their neighbours' counts and shares take in part of that weight.", "The d shell of La is wide enough to take in part of the neighbours' states, so its weight in the filled states can be too high.", "The f shell of La is empty in the free atom, so its count is mixed in from other states, and its weight in the filled states depends much on the projection.", "r²SCAN puts the empty f levels of La too low, so their share of the lowest empty states can be too high.", "These states are calculated without spin–orbit coupling, which would split Te 5p.", "The remaining notes are on the crystal's structure and ground state.", "r²SCAN+rVV10 puts Cu's and Ag's filled d levels too high, so such a compound's gap is typically 0.6 to 1.1 eV too narrow, and can close.", "With spin–orbit coupling a gap in r²SCAN+rVV10 is usually too narrow, so it needn't be nearer the real one than the gap without."], "structure": {"cell": {"a": 9.544, "c": 9.797}, "sites": [["Ag", "2a", 0, 0, 0], ["La", "2c", 0, 0.5, 0.25], ["La", "8g", 0.1267, 0.2518, 0.6318], ["Te", "8g", 0.0682, 0.313, 0.9571], ["Te", "8g", 0.0784, 0.1796, 0.3136]], "relaxed_in": "r²SCAN+rVV10", "starting_structure": "a calculated one from the Alexandria database"}, "values": {"filled_shells": {"Ag 4d": {"electrons_per_atom": 9.9, "centre_eV": -3.32, "lower_mark_eV": -3.8, "upper_mark_eV": -2.2}, "La 5d": {"electrons_per_atom": 1.9, "centre_eV": null, "lower_mark_eV": null, "upper_mark_eV": -0.7}, "La 4f": {"electrons_per_atom": 0.2, "centre_eV": -1.18, "lower_mark_eV": -3.8, "upper_mark_eV": -0.2}, "Te 5s": {"electrons_per_atom": 1.7, "centre_eV": -10.36, "lower_mark_eV": -10.9, "upper_mark_eV": -9.3}, "Te 5p": {"electrons_per_atom": 4.5, "centre_eV": -2.02, "lower_mark_eV": -3.6, "upper_mark_eV": -0.4}}, "shares_within_0.3_eV_of_the_valence_band_top_percent": {"Te 5p": 77, "La 5d": 11, "La 4f": 5, "Ag 4d": 4, "Te 5s": 1, "the rest": 3}, "shares_within_0.3_eV_of_the_conduction_band_bottom_percent": {"La 5d": 66, "La 4f": 17, "Te 5p": 8, "Te 5s": 1, "the rest": 8}, "shares_of_the_highest_filled_state_percent": {"Te 5p": 84, "La 4f": 7, "La 5d": 6, "Ag 4d": 1, "the rest": 3}, "shares_of_the_lowest_empty_state_percent": {"La 5d": 73, "La 4f": 12, "Te 5p": 8, "Te 5s": 1, "Ag 4d": 1, "the rest": 6}}, "ground_state": {"method": "r²SCAN+rVV10", "program": "our DFT code", "energy_above_hull_meV_per_atom": 35, "magnetic_order": "none"}, "notes_on_the_results": {"notes": ["Part of La 5d lies far down, among the s bands, which pull its lower mark down to −8.9 eV, and can pull its centre too, which comes out at −2.62 eV, so neither is given as a value."]}, "run_times": {"this_property": ["Our DFT code, r²SCAN+rVV10 single point with density of states (14 atoms, 4×4×4 k-mesh, 9×9×9 k-mesh for the density of states): 74 s on 16 vCPUs (AMD EPYC)."]}}